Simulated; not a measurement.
{"formula": "Au6InAl", "space_group": "C2/m", "property": "optical response and colour of a metal", "method": {"name": "r²SCAN", "program": "dft", "known_error": "In our tests on 21 metals, its reflectance near 633 nm missed the measured one by 4 percentage points in the median, but by 19 to 28 in copper, TiN and AuAl₂, and in an earlier test by 38 in VN."}, "notes": ["The spectrum is that of independent particles, without local fields or spin–orbit coupling. The free electrons' damping isn't calculated, but taken as 0.1 eV. The transitions between bands are smeared by 0.1 eV, and their lifetimes, which would smooth peaks and dips, are left out.", "A reflectance is a flat surface's at normal incidence, and the colour is that of its mirror reflection in daylight. They and ε are means over polarisations. The film is free-standing and has that mean ε, and the sunlight is AM1.5G. The sphere is far smaller than the wavelength, and a value for a range is a mean over photon energy.", "r²SCAN puts the filled d bands of Au too high, so any transitions from them begin too low, in a true metal by some tenths of an eV.", "The lowest plasmon is taken as the first energy at which ε₁ rises through zero with an ε₂ under 2, or under 5 if that zero is sharp."], "structure": {"cell": {"a": 7.267, "b": 7.162, "c": 6.49, "beta": 120.68}, "sites": [["Au", "4i", 0.2224, 0, 0.5269], ["Au", "8j", 0.1035, 0.2812, 0.7552], ["In", "2a", 0, 0, 0], ["Al", "2b", 0, 0.5, 0]], "relaxed_in": "r²SCAN", "starting_structure": "a calculated one from the Alexandria database"}, "values": {"unscreened_plasma_energy_of_free_electrons_eV": 7.44, "least_unscreened_plasma_energy_over_polarisations_eV": 6.72, "polarisation_of_plasmon_and_onset": "in the direction in which the crystal conducts best", "lowest_plasmon_eV": null, "interband_onset_eV": null, "reflectance_percent": {"450 nm": 57, "550 nm": 70, "633 nm": 75, "650 nm": 76}, "permittivity_at_633_nm": {"ε1": -16, "ε2": 13}, "interband_ε2": {"0.5 eV": 72, "0.75 eV": 54, "1 eV": 34, "1.25 eV": 22, "1.5 eV": 17, "2 eV": 12, "3 eV": 8.9, "5 eV": 4.5}, "plasmonic_quality_−ε1/ε2_at_633_nm": 1.2, "colour_CIELAB": {"L*": 87, "a*": 0, "b*": 11, "C*": 11}, "sunlight_absorbed_by_an_opaque_piece_percent": 23, "daylight_through_a_10_nm_film_percent": 32, "width_of_hyperbolic_range_eV": 0.0, "absorption_of_a_small_sphere_in_water_um2_per_um3": {"400 to 700 nm": 21, "700 to 1350 nm": 2.4}, "mean_interband_ε2_from_800_to_2500_nm": 38}, "ground_state": {"method": "r²SCAN", "program": "dft", "energy_above_hull_meV_per_atom": 49, "magnetic_order": "none"}, "notes_on_the_results": {"notes": ["The free electrons' plasma energy is 7.44 eV (7.8 along b, 7.7 at 14° from a and 6.7 at 17° from c). The plasmon is given for light polarised in the direction in which the crystal conducts best. That polarisation's ε₁ first rises through zero at 8.79 eV, but with an ε₂ of 2.8 that is too damped to count as a plasmon. With such a loss a zero counts only if its width is under a fifth of its energy, and this one's width is more than that energy. That polarisation has no plasmon up to 22 eV.", "For light polarised in the direction in which the crystal conducts best, the ε₂ of the transitions between bands is already over 1 at 0.3 eV, the lowest energy that is looked at, so no onset is given.", "The absorption of a small sphere of it in water has no strong, clear peak between 0.5 and 5 eV, but rises to 97 μm² per μm³ by 5 eV. The sphere's plasmon needs ε₁ near −3.5 and a small ε₂.", "From 5.63 eV to 6.67 eV, ε₁ is negative for one polarisation and positive for another. But to count as hyperbolic it has to be larger in size than ε₂ in both, and no such range is 0.05 eV wide. Within that stretch it comes nearest at 5.90 eV, where ε is −0.24 + 4.1i nearly perpendicular to the bc plane and 0.28 + 4.7i at 7° from c."]}, "run_times": {"this_property": ["r²SCAN single point with independent-particle optics (8 atoms, 420 k-points, 110 bands, k·p interpolation between the k-points): 2.5 min on 4 vCPUs (AMD EPYC)."]}}